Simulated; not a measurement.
{"formula": "Zr6FeZn", "space_group": "I4/mmm", "property": "orbital make-up of the electronic states", "method": {"name": "r²SCAN, with Löwdin's projections of the states", "program": "our DFT code", "known_error": "In our tests on 61 crystals, our DFT code and VASP agreed within 0.05 eV on a centre and 1 point on a share nine times in ten, but another choice of orbitals often changes a share by 10 to 60% of itself, and typically moves a centre by 0.1 eV, or by 0.3 for an early metal's d and 0.7 for a metal's p."}, "notes": ["Our DFT code projects the states on free atoms' orbitals, made orthogonal by Löwdin's method, and our own script averages over energy, so counts and shares are approximate.", "A shell's centre is the mean energy of the middle 80% of its filled states, over all its element's atoms, and its marks are the means around their 10% and 90% points. Its count includes its share of the bonds, so a formally empty shell has one too.", "In our tests against measurement (in arXiv:1505.05245 and arXiv:2007.11150), r²SCAN put the d states of Zn and Cd 1.6 to 3.2 eV too high.", "Energies are from the Fermi level, and states are counted down to −12 eV, or −17 for Zr 4d and Zn 3d. A shell may have gaps between its marks, so its centre is a mean and needn't be a level. Weight in a distant band can pull a mark far out, and the centre too.", "Densities of states are of both spins, and are converged to about 5%, except beside narrow peaks and in dips. Those at the Fermi level are averaged over about 0.1 eV, so beside a steep edge they take in its tail.", "The rest of the states lies in shells that aren't named, such as most elements' outer s, or in no orbital, as between the atoms. Most metals' empty p shells aren't projected on, so their neighbours' counts and shares take in part of that weight.", "The remaining notes are on the crystal's structure and ground state.", "r²SCAN puts the magnetic metals Cr, Fe and Co too low in energy beside many of their compounds, so one that has been made can seem unstable, most of all where that element is among its competing phases.", "r²SCAN can give a metal moments that are too large, or that the real one lacks, and can choose the wrong order."], "structure": {"cell": {"a": 4.575, "c": 15.621}, "sites": [["Zr", "4e", 0, 0, 0.2494], ["Zr", "8g", 0, 0.5, 0.1087], ["Fe", "2a", 0, 0, 0], ["Zn", "2b", 0, 0, 0.5]], "relaxed_in": "r²SCAN", "starting_structure": "a calculated one from the Alexandria database"}, "values": {"filled_shells": {"Zr 4d": {"electrons_per_atom": 3.2, "centre_eV": -1.46, "lower_mark_eV": -3.1, "upper_mark_eV": -0.3}, "Fe 3d": {"electrons_per_atom": 6.8, "centre_eV": -1.71, "lower_mark_eV": -2.9, "upper_mark_eV": -0.5}, "Zn 3d": {"electrons_per_atom": 9.9, "centre_eV": -7.4, "lower_mark_eV": -7.4, "upper_mark_eV": -7.4}}, "states_at_the_fermi_level_per_eV_per_atom": 0.76, "mean_states_per_eV_per_atom_in_ranges_from_the_fermi_level": {"−1.5 to 0 eV": 1.23, "−0.3 to 0 eV": 1.0, "0 to 0.3 eV": 0.77, "0 to 1.5 eV": 0.96}, "shares_at_the_fermi_level_percent": {"Zr 4d": 70, "Fe 3d": 9, "the rest": 20}, "states_at_the_fermi_level_per_eV_per_atom_of_its_element": {"Zr 4d": 0.72, "Fe 3d": 0.57, "Zn 3d": 0.01}}, "ground_state": {"method": "r²SCAN", "program": "our DFT code", "energy_above_hull_meV_per_atom": 66, "magnetic_order": "antiferromagnetic"}, "notes_on_the_results": {"notes": ["Within 1.5 eV of the Fermi level the density of states, per eV and atom and averaged over about 0.1 eV, is highest (1.72) at −0.65 eV. It stays above half of that from −2.78 to −0.08 eV, which reaches beyond those 1.5 eV. Within 1.5 eV of the Fermi level it is lowest (0.71) at +0.10 eV."]}, "run_times": {"this_property": ["Our DFT code, r²SCAN single point with density of states (16 atoms, 192 k-points, 980-point k-mesh for the density of states, spin-polarised): 44 s on 16 vCPUs (AMD EPYC)."]}}